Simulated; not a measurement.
{"formula": "CaGa", "space_group": "I4/mmm", "property": "plasma frequency and Fermi velocity", "method": {"name": "r²SCAN", "program": "The DFT code and BoltzTraP2 26.3.1", "known_error": "In our tests on 28 metals, its plasma frequencies missed the measured ones by 13% in the median and were mostly too high, most of all in the magnets Fe and FeSn, at 1.7 and 2.6 times the measured."}, "notes": ["BoltzTraP2 interpolated the bands from 114 irreducible k-points. The sums over the Fermi surface are at 300 K, without spin–orbit coupling. The plasma frequency is Drude's, unscreened. All electrons are taken to have one mean free path λ, which isn't calculated. Correlations that make electrons heavier are left out."], "values": {"plasma_frequency_eV": 3.65, "rms_fermi_velocity_1e5_m_per_s": 4.91, "resistivity_times_mean_free_path_1e-16_ohm_m2": 19.1, "lowest_plasma_frequency_eV": 3.17, "highest_plasma_frequency_eV": 4.45, "resistivity_times_mean_free_path_along_best_axis_1e-16_ohm_m2": 12.8, "resistivity_times_mean_free_path_along_worst_axis_1e-16_ohm_m2": 25.3}, "structure": {"cell": {"a": 6.843, "c": 8.201}, "sites": [["Ca", "4d", 0, 0.5, 0.25], ["Ca", "4e", 0, 0, 0.1958], ["Ga", "8h", 0.3015, 0.3015, 0]], "relaxed_in": "r²SCAN", "starting_structure": "a calculated one from the Alexandria database"}, "ground_state": {"method": "r²SCAN", "program": "dft", "energy_above_hull_meV_per_atom": 24, "magnetic_order": "none"}, "notes_on_the_results": {"notes": ["The plasma frequency is 3.17 eV in the ab plane and 4.45 along c, with a root mean square of 3.65. On their own k-mesh, these sums have 0.51 states per eV and atom at the Fermi level.", "The resistivity times λ is 25.3 × 10⁻¹⁶ Ω m² in the ab plane and 12.8 along c, with a harmonic mean of 19.1.", "The remaining notes are on the crystal's structure and ground state.", "The crystal lies 24 meV per atom above another structure of this formula, one from the Materials Project in space group Cmcm."]}, "run_times": {"this_property": ["r²SCAN single point with band energies, 2 runs (8 atoms, 6×6×6 k-mesh): 8 s (bands at 46 k-points) and 12 s (bands at 114 k-points) on 4 vCPUs (AMD EPYC).", "r²SCAN single point with band energies (8 atoms, 6×6×6 k-mesh, bands at 320 k-points): 31 s on 16 vCPUs (Intel Xeon).", "BoltzTraP2, band interpolation and Boltzmann transport, 2 runs (8 atoms, 4 bands): 4 s (46 irreducible k-points) and 4 s (114 irreducible k-points) on 4 vCPUs (AMD EPYC).", "Together these used 10 vCPU-minutes."]}}